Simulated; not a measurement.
{"formula": "KNiTc2O8", "space_group": "C2/m", "property": "electric field gradients and quadrupole couplings", "method": {"name": "r²SCAN+U (U = 2.4 eV on Ni)", "program": "our DFT code", "known_error": "In our tests on 74 crystals, none a known magnet or with a U, 83 quadrupole couplings lay typically 10% from the measured ones, but small ones can be far off, and in four salts with nearly degenerate d orbitals Fe's Mössbauer splittings were mostly 1.6 to 3 times too large."}, "notes": ["The gradients are for atoms at rest. Vzz is the tensor's principal value of largest size. A coupling is the size of eQVzz/h, for the isotope's tabulated quadrupole moment Q (Stone, IAEA, INDC(NDS)-0833, 2021). A site's number counts its element's sites in the structure's order.", "The gradient at Ni is less sure than the known error says. In our repeats of gradients over 0.3 × 10²¹ V/m² that passed our other checks, our DFT code's and VASP's sizes differed by over a quarter at 17 of 48 sites of Ni and 12 of 44 of Ir, against 4% of all others.", "The gradients are those of the magnetic state, whose order, uneven filling of the orbitals or slight distortion can give a site a gradient or an asymmetry that the structure's symmetry forbids. Where it makes a site's atoms differ, the largest is given. An NQR line leaves out the hyperfine field of that order, which would split it.", "The remaining notes are on the crystal's structure and ground state.", "r²SCAN+U can choose the wrong magnetic order, or give one to a crystal that really has none.", "With a U, an order of the d orbitals can distort a crystal far more than it really does."], "caution": "Some of these results are doubtful; see the notes after them.", "values": {"sites": {"K": {"Vzz_1e21_V_per_m2": -2.69, "asymmetry": 0.11, "Vzz_axis": "at 37° to its shortest bond (to O)", "isotope": "39K", "quadrupole_coupling_size_MHz": 3.92, "highest_NQR_line_MHz": 1.96}, "Ni": {"Vzz_1e21_V_per_m2": -1.29, "asymmetry": 0.25, "isotope": "61Ni", "quadrupole_coupling_size_MHz": 5.07, "highest_NQR_line_MHz": 2.56}, "Tc": {"Vzz_1e21_V_per_m2": 7.76, "asymmetry": 0.66, "isotope": "99Tc", "quadrupole_coupling_size_MHz": 24.2, "highest_NQR_line_MHz": 3.89}, "O1": {"Vzz_1e21_V_per_m2": 5.17, "asymmetry": 0.55, "isotope": "17O", "quadrupole_coupling_size_MHz": 3.2, "highest_NQR_line_MHz": 0.912}, "O2": {"Vzz_1e21_V_per_m2": -3.36, "asymmetry": 0.93, "isotope": "17O", "quadrupole_coupling_size_MHz": 2.08, "highest_NQR_line_MHz": 0.556}, "O3": {"Vzz_1e21_V_per_m2": 5.19, "asymmetry": 0.31, "isotope": "17O", "quadrupole_coupling_size_MHz": 3.21, "highest_NQR_line_MHz": 0.947}}}, "structure": {"cell": {"a": 8.738, "b": 5.716, "c": 7.72, "beta": 96.17}, "sites": [["K", "2a", 0, 0, 0], ["Ni", "2c", 0, 0, 0.5], ["Tc", "4i", 0.3802, 0, 0.7111], ["O", "4i", 0.229, 0, 0.5461], ["O", "4i", 0.3099, 0, 0.91], ["O", "8j", 0.0082, 0.2491, 0.3099]], "relaxed_in": "r²SCAN+U (U = 2.4 eV on Ni)", "starting_structure": "a calculated one from the Alexandria database"}, "ground_state": {"method": "r²SCAN+U", "program": "our DFT code", "energy_above_hull_meV_per_atom": 65, "magnetic_order": "ferromagnetic", "kind_of_order_is_decided_in_this_method": false}, "notes_on_the_results": {"notes": ["At Ni, Tc, O1, O2 and O3, a coarser mesh of k-points may change the gradient by up to a quarter, or by 0.04 × 10²¹ V/m² where it is small.", "Where the asymmetry is near 1, Vzz's sign and axis say little.", "The remaining notes are on the crystal's structure and ground state.", "The crystal's relaxation moved far from the starting structure.", "The crystal's relaxation began in space group P-3m1 with 12 atoms in the primitive cell, and didn't keep that symmetry.", "The magnetic order is undecided, since the lowest states are too close to rank with confidence.", "The electrons with a U may settle in several states, and this is the lowest that a search found in this cell.", "The ground state's Fermi level lies about 0.3 eV above a gap of about 2.5 eV, with 1 electron between them for every 12 atoms.", "The crystal comes out as a metal with its U, which suits insulators: a U favours moments, and an order of charges or orbitals that would open a gap can be missed."]}, "run_times": {"this_property": ["Our DFT code, r²SCAN+U single point with electric field gradients, 2 runs (12 atoms, spin-polarised): 62 s (480 k-points) and 1.9 min (1,008 k-points) on 16 vCPUs (Intel Xeon)."]}}